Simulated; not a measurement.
{"formula": "YCu2", "space_group": "Imma", "property": "the elastic constants, and the bulk, shear and Young's moduli", "method": {"name": "small strains, starting from the crystal as relaxed in optB86b-vdW", "program": "VASP 6.6.1", "run_in": "optB86b-vdW", "as_run": ["VASP strained the relaxed crystal, in optB86b-vdW."], "in_general": "The cell is strained slightly along each independent direction, its atoms are relaxed, and the elastic constants are read from the stresses, in the ground state's own method and magnetic order. The moduli are Hill's means for a dense polycrystal at 0 K. They say how a perfect crystal gives at first, and nothing of when it yields or breaks. Our DFT code, VASP or ABINIT gives the forces and stresses, and our own scripts fit the constants to them. Outside our DFT code they also relax the atoms, and they correct VASP's stress for its cutoff."}, "notes": ["VASP strained the relaxed crystal, in optB86b-vdW."], "values": {"bulk_modulus_in_GPa": 90, "shear_modulus_in_GPa": 23, "Young's_modulus_in_GPa": 64}, "structure": {"cell": {"a": 4.256, "b": 6.776, "c": 7.302}, "sites": [["Y", "4e", 0, 0.25, 0.0433], ["Cu", "8h", 0, 0.0505, 0.6646]], "relaxed_in": "optB86b-vdW", "starting_structure": "a measured one from the Crystallography Open Database"}, "notes_on_the_results": {"notes": ["Elastic constants in GPa (atoms relaxed under strains of about 2%, x along a and y in the plane of a and b): C₁₁ = 137, C₁₂ = 63.4, C₁₃ = 94.3, C₂₂ = 117, C₂₃ = 61.2, C₃₃ = 131, C₄₄ = 17.4, C₅₅ = 28.9, C₆₆ = 18.5.", "A polycrystal, by Hill's mean: bulk modulus 90.1 GPa, shear modulus 23.1 GPa, Young's modulus 63.9 GPa, Poisson's ratio 0.38."]}, "run_times": {"this_calculation": ["The learned potential PET-OMat, finite-difference Hessian to precondition DFT's relaxation, 6 runs (6 atoms): 9 to 10 s each on 4 vCPUs (AMD EPYC), summing to 58 s.", "VASP, optB86b-vdW relaxation in a fixed cell for the elastic constants, 6 runs (6 atoms, 16×16×16 k-mesh): from 63 min (4 steps) to 2.3 h (10 steps) on 16 vCPUs, summing to 11 h.", "Together these used 175 vCPU-hours."]}}